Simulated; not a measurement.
{"material": "amorphous Sr₀.₉Y₀.₁O₁.₀₅ on 4H-SiC", "family": "amorphous insulators on GaN and silicon carbide", "design": {"channel": "4H-SiC", "host": "Sr", "guest": "Y", "share": 0.1, "nitrogen": 0}, "what": "band alignment of amorphous Sr₀.₉Y₀.₁O₁.₀₅ on 4H-SiC(0001)", "method": "The line-up is the mean of 10 stacks in r²SCAN, and the insulator's edges are the median of 6 vibrating cells in dielectric-dependent PBE0. All were quenched with the learned potential PET-MAD. The channel's edges are HSE06's, with spin–orbit coupling. The code is our DFT code, but for the channel's lattice and spin–orbit shift and the permittivity, which are VASP's. The interfaces are abrupt, with no interlayer. A stack has a gap if r²SCAN gives it over 0.3 eV at its one k-point. The others are averaged in, and the barriers are unsound if they are the majority. The optical permittivity is from r²SCAN in VASP.", "check_against_measurements": {"summary": "Barriers for holes were compared with 18 photoemission values from three groups, mostly of simple oxides on GaN. A change of insulator within one group's values was 0.63 eV off, against 1.03 eV for predicting no change, but among the metal oxides alone it was hardly better than predicting no change. Barriers for electrons failed the same check (1.6 eV off, no better than no change), and oxynitrides, the interface's own dipole and the other properties are unchecked.", "properties": {"barrier for holes": {"bar": "missed, with an error in a change of 0.63 eV, where 0.5 was allowed and predicting no change gives 1.03", "least_change_taken_as_resolved": "0.65 eV"}}, "failed": {"barrier for electrons": "an error in a change of 1.63 eV, against a bar of 0.50 and 1.60 for predicting no change"}}, "known_limit": "Against 12 measured cases on GaN and SiC, ten of this method's conduction edges were within about 0.8 eV, as often high as low. MgO's was about 3 eV too low, and that of an oxide of Al and Ti 1.5 eV too high. So a change in the barrier for electrons between insulators was no better than predicting none.", "caveats": ["By our own rule, a cell is partly crystallised if its cations' strongest Bragg peak is over half a perfect crystal's. Glassy ones have 0.15 to 0.4 of it, and some lie between.", "The hybrid's gaps of these glasses can miss those of real films by about 2 eV either way. Silica's is 9.9 eV against a measured 8.9 (Afanas'ev and Stesmans, 2000), and MgO's barriers on GaN are 2.3 eV for holes and 0.1 for electrons, against a measured 1.2 and 2.8 (Supardan and colleagues, 2019)."], "percent_of_stacks_with_a_gap": 90.0, "channel_gap_ev": 3.137, "values": {"electron_barrier_ev": -0.924, "hole_barrier_ev": 2.127, "insulator_gap_ev": 4.34}, "standard_errors_of_sampling": {"electron_barrier_ev": 0.201, "hole_barrier_ev": 0.188, "insulator_gap_ev": 0.139}, "partly_crystallised_but_counted_with_the_rest": {"stacks": "2 of 10", "cells_of_the_glass": "0 of 6"}, "definitions": "The barrier for holes is the channel's valence edge less the insulator's, and that for electrons is the insulator's conduction edge less the channel's. By our own rule, the glass's valence edge passes over one filled level for every 20 anions, which in oxides usually puts it 0.2 to 0.7 eV under the highest, and with nitrogen can put it further. Its conduction edge passes over up to as many empty levels that are spread over fewer than ten atoms.", "run_times": ["r²SCAN and HSE06 on the channel's crystal in our DFT code (8 atoms): 8 s on 16 vCPUs (Intel Xeon).", "melt, quench and vibrations of the glass with PET-MAD, 6 runs (92 atoms): 932 to 1,535 s each on 4 vCPUs (AMD EPYC, Intel Xeon).", "r²SCAN relaxation of the glass in our DFT code, 6 runs (92 atoms): 457 to 1,590 s each on 16 vCPUs (Intel Xeon).", "levels of the glass in our DFT code, once with HSE06 and twice with dielectric-dependent PBE0, 6 runs (92 atoms): 335 to 701 s each on 16 vCPUs (Intel Xeon).", "melt and quench of the insulator on the channel with PET-MAD, 10 runs (272 atoms): 729 to 3,270 s each on 16 vCPUs (AMD EPYC, Intel Xeon).", "r²SCAN relaxation of the stack in our DFT code, 10 runs (368 atoms): 318 to 1,386 s each on 16 vCPUs (Intel Xeon)."]}